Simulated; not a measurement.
{"material": "amorphous Ge₅Te₅₂Se₄₃", "nominal_atomic_percent": {"Ge": 5.0, "Se": 43.0, "Te": 52.0}, "how_its_cells_were_made": "A learned potential (a NEP) cooled 6 melts of about 100 atoms (starting temperature 1200 K) at 0.7 K/ps, under 0.3 GPa, and another, PET-MAD, annealed them. VASP, in r²SCAN+rVV10 without spin, then relaxed each glass's atoms and volume at 0 K. The melts were cooled under a load, which was chosen to bring six trial glasses near their measured densities. So fast a quench leaves more disorder than a real glass has, and the composition may really crystallise or unmix.", "cell": "Number 1 of 6. One cell's values scatter about the glass's.", "atoms_in_the_cell": {"Ge": 5, "Se": 43, "Te": 52}, "structure": {"method": "A learned potential's quench, last relaxed in r²SCAN+rVV10 by our DFT code.", "cubic_cell_side_angstrom": 15.013, "positions_angstrom": {"Ge": [[3.13, 1.57, 1.53], [12.21, 9.32, 8.13], [7.74, 1.45, 10.44], [8.9, 4.31, 9.86], [13.63, 14.2, 2.79]], "Se": [[6.12, 5.11, 6.36], [1.87, 0.39, 3.19], [11.18, 9.62, 5.97], [10.75, 8.32, 9.72], [2.81, 11.31, 14.24], [1.98, 2.87, 14.95], [2.17, 8.34, 9.38], [12.59, 4.81, 9.47], [0.48, 7.64, 14.07], [10.34, 11.85, 14.12], [13.93, 7.85, 7.28], [3.03, 2.91, 9.15], [4.52, 14.89, 0.61], [13.3, 4.46, 14.75], [14.39, 11.27, 13.21], [14.82, 12.44, 3.78], [9.55, 11.77, 8.72], [9.12, 5.8, 11.71], [5.82, 9.48, 10.63], [13.4, 11.24, 8.97], [5.49, 5.18, 0.05], [3.37, 12.23, 10.87], [9.73, 2.37, 2.93], [9.5, 5.46, 7.9], [2.95, 5.71, 4.22], [3.91, 7.96, 13.09], [4.53, 10.6, 7.2], [7.5, 14.78, 8.91], [7.99, 14.46, 5.07], [7.01, 1.07, 12.64], [8.89, 3.31, 4.9], [14.68, 1.32, 2.86], [11.54, 14.55, 3.88], [2.88, 14.51, 10.42], [2.63, 7.31, 14.96], [6.63, 3.56, 9.76], [8.52, 10.99, 0.34], [14.58, 6.26, 3.01], [10.02, 2.25, 10.25], [4.36, 3.13, 2.84], [13.26, 13.4, 0.58], [12.36, 5.87, 3.79], [8.92, 3.29, 14.56]], "Te": [[7.33, 5.43, 3.97], [14.48, 0.84, 8.98], [4.77, 10.69, 0.76], [5.98, 4.5, 12.5], [6.79, 3.11, 1.06], [8.13, 13.13, 2.81], [6.19, 1.42, 4.06], [3.23, 11.22, 3.01], [11.68, 7.97, 0.89], [7.27, 6.74, 7.91], [0.81, 0.84, 13.78], [10.58, 14.07, 8.28], [10.5, 4.23, 1.37], [14.56, 1.29, 6.23], [6.61, 10.22, 3.41], [12.04, 14.28, 12.05], [10.68, 12.19, 3.29], [4.71, 14.44, 7.69], [3.23, 2.6, 6.57], [12.21, 3.15, 12.87], [8.88, 14.19, 13.37], [5.64, 11.79, 9.66], [9.3, 7.29, 4.79], [0.08, 5.36, 13.02], [13.33, 9.95, 1.74], [8.84, 10.66, 6.57], [7.33, 7.05, 0.78], [11.75, 5.72, 11.61], [5.49, 7.67, 2.9], [2.06, 11.23, 7.35], [12.92, 12.99, 7.19], [6.56, 12.85, 12.58], [3.76, 6.89, 7.96], [1.25, 11.98, 1.26], [10.48, 10.07, 11.81], [12.57, 4.96, 6.18], [14.68, 13.42, 11.75], [14.98, 6.95, 9.4], [13.24, 9.47, 11.88], [9.37, 8.88, 2.38], [3.8, 5.96, 11.49], [7.0, 10.15, 13.14], [1.29, 4.21, 5.51], [3.1, 7.94, 5.45], [12.0, 2.28, 5.98], [12.02, 0.46, 14.58], [4.81, 14.18, 3.06], [3.27, 0.94, 12.48], [6.11, 12.67, 6.03], [14.84, 8.65, 3.74], [2.33, 13.76, 6.31], [0.53, 3.31, 9.58]]}}, "density": {"method": "The volume that VASP's r²SCAN+rVV10 gave after the learned potential's quench.", "known_error": "It was about 4% under the measured density in 32 chalcogenide glasses and films.", "g_per_cm3": 5.1}, "thermal_conductivity": {"method": "Calculated by the harmonic theory of Allen and Feldman, in r²SCAN+rVV10 without spin, by our plane-wave PAW DFT code. That relaxed the cell's atoms again at its volume, to 0.003 eV/Å, and found its force constants by perturbation theory, at 300 eV and Γ. They were interpolated to 4×4×4 wavevectors. The long-ranged forces of the Born charges are left out in this cell, where the filled and empty levels at that k-point, which may be a defect's, lie within 0.5 eV, and the levels there are smeared by 0.05 eV. A mode's diffusivity sums its couplings to the others by the heat flux, and we gave that sum's delta function a Gaussian's standard deviation of 0.29 meV, which is four spacings of the lower half of the modes. The modes have Bose–Einstein statistics, and the structure is frozen at every temperature. Anharmonicity, the long free paths of sound waves, any electrons' heat and a film's interfaces are left out.", "known_error": "It usually reads low, and it failed its check on changes. For about 35 chalcogenide glasses and films at room temperature, it gave a median of about 0.75 of the measured value, and 0.6 to 1.15 for eight in ten. Most bulk selenides read about 0.7, as did Ge₂Sb₂Te₅, the best-measured film, while one laboratory's films and two Te-rich glasses mostly read high. It followed the changes among bulk Ge–Ga–Se glasses, but among like tellurides it did worse than assuming none. Other temperatures are unchecked, and many such glasses soften or crystallise below 600 K.", "cautions": ["Some of these results are doubtful; see the notes after them."], "at_300_k_w_per_m_k": 0.131, "along_x_y_and_z_at_300_k_w_per_m_k": [0.153, 0.122, 0.119], "by_temperature_w_per_m_k": {"100 K": 0.125, "150 K": 0.129, "200 K": 0.13, "250 K": 0.131, "300 K": 0.131, "400 K": 0.132, "500 K": 0.132, "600 K": 0.132}, "notes_on_the_results": {"cautions": ["In this cell, some interpolated modes away from Γ are imaginary, and are left out.", "In this cell, halving or doubling the Gaussian changes the value at 300 K by 42%.", "In this cell, halving or doubling the Gaussian changes the value at 100 K by 44%."]}}, "run_times": ["r²SCAN+rVV10 relaxation, perturbation theory and Allen–Feldman sums in our DFT code (100 atoms): 3,571 s on 16 vCPUs (AMD EPYC)."]}